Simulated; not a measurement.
{"material": "amorphous In₈Se₅₆S₃₆", "nominal_atomic_percent": {"In": 8.0, "S": 36.0, "Se": 56.0}, "how_its_cells_were_made": "A learned potential (a NEP) cooled 6 melts of about 100 atoms (starting temperature 1200 K) at 0.7 K/ps, under 0.3 GPa, and another, PET-MAD, annealed them. VASP, in r²SCAN+rVV10 without spin, then relaxed each glass's atoms and volume at 0 K. The melts were cooled under a load, which was chosen to bring six trial glasses near their measured densities. So fast a quench leaves more disorder than a real glass has, and the composition may really crystallise or unmix.", "cell": "Number 4 of 6. One cell's values scatter about the glass's.", "atoms_in_the_cell": {"In": 8, "S": 36, "Se": 56}, "structure": {"method": "A learned potential's quench, last relaxed in r²SCAN+rVV10 by our DFT code.", "cubic_cell_side_angstrom": 14.251, "positions_angstrom": {"In": [[2.67, 5.48, 0.25], [5.13, 7.46, 4.45], [6.92, 4.28, 4.11], [0.19, 12.8, 8.81], [6.38, 6.58, 1.4], [9.49, 2.49, 2.17], [5.76, 3.17, 14.23], [8.67, 7.58, 4.17]], "S": [[9.39, 5.33, 11.96], [7.27, 13.01, 5.51], [13.45, 12.86, 0.63], [8.9, 3.84, 13.25], [12.0, 12.81, 9.55], [10.1, 0.03, 2.3], [9.17, 12.75, 11.68], [13.86, 4.38, 5.32], [2.66, 12.16, 6.52], [7.03, 6.43, 5.76], [9.6, 5.39, 7.83], [11.04, 6.55, 5.14], [6.98, 2.1, 9.05], [9.52, 3.42, 4.57], [10.66, 10.65, 13.78], [0.53, 0.1, 1.09], [3.09, 2.55, 11.06], [5.22, 12.43, 8.24], [6.25, 1.59, 12.39], [0.32, 4.06, 12.23], [7.01, 3.33, 7.49], [10.09, 1.64, 7.54], [2.73, 10.15, 12.96], [4.13, 8.93, 13.78], [4.8, 5.39, 3.07], [0.54, 13.11, 11.33], [2.99, 4.32, 5.96], [6.12, 11.96, 4.07], [13.61, 7.6, 8.78], [13.88, 2.35, 5.03], [13.23, 9.34, 5.66], [10.25, 10.96, 11.85], [1.82, 0.55, 8.43], [11.72, 12.87, 6.07], [12.68, 1.84, 3.44], [13.43, 13.74, 6.52]], "Se": [[10.77, 3.11, 0.0], [13.34, 11.52, 2.38], [0.28, 5.45, 1.62], [6.91, 11.52, 7.07], [9.26, 9.76, 5.69], [7.23, 6.93, 9.87], [5.82, 13.21, 2.33], [2.75, 10.32, 3.56], [10.24, 10.8, 3.84], [6.36, 10.96, 11.26], [13.72, 2.01, 1.48], [1.43, 11.99, 4.76], [1.15, 2.06, 9.79], [4.82, 9.56, 10.3], [2.72, 12.06, 14.14], [10.65, 12.3, 8.0], [8.67, 5.68, 2.3], [9.68, 1.34, 5.37], [14.04, 0.86, 11.47], [4.14, 3.83, 9.71], [2.93, 8.62, 5.22], [1.72, 5.78, 12.04], [3.44, 2.16, 2.88], [0.42, 8.96, 10.13], [6.89, 2.34, 2.15], [10.18, 0.06, 12.81], [3.8, 5.97, 7.18], [8.87, 13.84, 0.56], [6.59, 8.84, 2.74], [2.79, 5.83, 9.4], [11.92, 3.45, 9.84], [14.11, 8.39, 13.86], [3.49, 13.58, 12.58], [10.79, 8.96, 2.52], [7.93, 8.47, 13.21], [5.42, 5.63, 13.45], [5.78, 13.93, 13.34], [6.03, 13.12, 10.11], [0.73, 9.85, 1.97], [5.92, 2.43, 5.8], [12.85, 6.44, 0.33], [12.53, 4.75, 11.74], [12.45, 7.66, 4.05], [9.97, 7.21, 12.93], [8.72, 9.93, 0.57], [3.59, 14.12, 2.71], [1.69, 10.85, 8.07], [12.21, 8.85, 7.47], [3.15, 2.77, 0.56], [5.91, 8.4, 8.55], [13.19, 9.39, 11.98], [3.21, 7.91, 1.29], [9.35, 7.32, 9.0], [1.52, 5.14, 4.5], [8.56, 0.42, 8.49], [11.71, 4.88, 7.97]]}}, "density": {"method": "The volume that VASP's r²SCAN+rVV10 gave after the learned potential's quench.", "known_error": "It was about 4% under the measured density in 32 chalcogenide glasses and films.", "g_per_cm3": 3.73}, "thermal_conductivity": {"method": "Calculated by the harmonic theory of Allen and Feldman, in r²SCAN+rVV10 without spin, by our plane-wave PAW DFT code. That relaxed the cell's atoms again at its volume, to 0.003 eV/Å, and found its force constants by perturbation theory, at 300 eV and Γ. They were interpolated to 4×4×4 wavevectors. The long-ranged forces of the Born charges are left out in this cell, where the filled and empty levels at that k-point, which may be a defect's, lie within 0.5 eV, and the levels there are smeared by 0.05 eV. A mode's diffusivity sums its couplings to the others by the heat flux, and we gave that sum's delta function a Gaussian's standard deviation of 0.41 meV, which is four spacings of the lower half of the modes. The modes have Bose–Einstein statistics, and the structure is frozen at every temperature. Anharmonicity, the long free paths of sound waves, any electrons' heat and a film's interfaces are left out.", "known_error": "It usually reads low, and it failed its check on changes. For about 35 chalcogenide glasses and films at room temperature, it gave a median of about 0.75 of the measured value, and 0.6 to 1.15 for eight in ten. Most bulk selenides read about 0.7, as did Ge₂Sb₂Te₅, the best-measured film, while one laboratory's films and two Te-rich glasses mostly read high. It followed the changes among bulk Ge–Ga–Se glasses, but among like tellurides it did worse than assuming none. Other temperatures are unchecked, and many such glasses soften or crystallise below 600 K.", "at_300_k_w_per_m_k": 0.131, "along_x_y_and_z_at_300_k_w_per_m_k": [0.118, 0.132, 0.144], "by_temperature_w_per_m_k": {"100 K": 0.122, "150 K": 0.128, "200 K": 0.13, "250 K": 0.131, "300 K": 0.131, "400 K": 0.132, "500 K": 0.132, "600 K": 0.132}}, "run_times": ["r²SCAN+rVV10 relaxation, perturbation theory and Allen–Feldman sums in our DFT code (100 atoms): 816 s on 16 vCPUs (AMD EPYC)."]}